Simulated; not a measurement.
{"formula": "Cs5NbS4F2", "space_group": "Amm2", "property": "band gap", "method": {"name": "HSE06, without phonons or spin–orbit coupling, but for the values that name the coupling", "program": "dft", "known_error": "We have no test on such crystals, and in our tests on other compounds of early transition metals HSE06 was usually wider than the measured gap, mostly an edge of absorption, by 0.4 to 1.0 eV."}, "notes": ["Coordinates of k are in the reciprocal axes of the conventional cell."], "structure": {"cell": {"a": 8.964, "b": 12.345, "c": 7.742}, "sites": [["Cs", "2a", 0, 0, 0], ["Cs", "8f", 0.2286, 0.1982, 0.3983], ["Nb", "2b", 0.5, 0, 0.8957], ["S", "4c", 0.291, 0, 0.726], ["S", "4e", 0.5, 0.1465, 0.0741], ["F", "4d", 0, 0.2121, 0.1341]], "relaxed_in": "r²SCAN+rVV10", "starting_structure": "a calculated one from the Alexandria database"}, "values": {"band_gap_eV": 3.75, "gap_type": "direct", "valence_top_at": "zone-boundary point k = (0.5, 1, 0)", "conduction_bottom_at": "zone-boundary point k = (0.5, 1, 0)", "least_direct_gap_eV": 3.75, "band_gap_with_spin_orbit_eV": 3.75}, "ground_state": {"method": "r²SCAN+rVV10", "program": "dft", "energy_above_hull_meV_per_atom": 72, "band_gap_eV": 3.1, "magnetic_order": "none"}, "notes_on_the_results": {"notes": ["The valence bands are as high at the zone-boundary point k = (0, 1, 0), to within 0.01 eV.", "Spin–orbit coupling doesn't change the gap in r²SCAN on this structure, and so is taken not to change HSE06's."]}, "run_times": {"this_property": ["HSE06 single point with band energies (12 atoms, 3×3×3 k-mesh, bands at 6 k-points): 43 s on 16 vCPUs (Intel Xeon).", "r²SCAN single point, 2 runs (12 atoms): 18 s (36 k-points) and 35 s (96 k-points) on 4 vCPUs (Intel Xeon).", "r²SCAN single point with band energies (12 atoms, 36 k-points, bands at 55 k-points): 16 s on 16 vCPUs (Intel Xeon).", "r²SCAN single point with band energies (12 atoms, 36 k-points, bands at 26 k-points): 38 s on 4 vCPUs (Intel Xeon).", "r²SCAN+SOC single point with band energies (12 atoms, 36 k-points, with a search for the band edges over many further k-points): 53 s on 16 vCPUs (Intel Xeon).", "Together these used 36 vCPU-minutes.", "Of these, the runs added for a study of the band edges with spin–orbit coupling (methods run: r²SCAN, r²SCAN+SOC) used 24 vCPU-minutes.", "A calculation may also rest on runs that weren't added for it."]}}